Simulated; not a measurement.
{"formula": "Zr4GaGe3", "space_group": "Pm", "property": "electric field gradients and quadrupole couplings", "method": {"name": "r²SCAN", "program": "dft", "known_error": "In our tests on 74 crystals, 83 quadrupole couplings of various elements lay typically 10% from the measured ones, and within 25% four times in five, though small ones can be far off."}, "notes": ["The gradients are for atoms at rest. Vzz is the tensor's principal value of largest size. A coupling is the size of eQVzz/h, for the isotope's tabulated quadrupole moment Q (Stone, IAEA, INDC(NDS)-0833, 2021). A site's number counts its element's sites in the structure's order."], "structure": {"cell": {"a": 5.429, "b": 3.874, "c": 7.18, "beta": 89.87}, "sites": [["Zr", "1a", 0, 0, 0], ["Zr", "1a", 0.2391, 0, 0.4986], ["Zr", "1b", 0.4841, 0.5, 0.8576], ["Zr", "1b", 0.7311, 0.5, 0.354], ["Ga", "1a", 0.7153, 0, 0.6351], ["Ge", "1a", 0.5225, 0, 0.1286], ["Ge", "1b", 0.0028, 0.5, 0.7192], ["Ge", "1b", 0.2091, 0.5, 0.2259]], "relaxed_in": "r²SCAN", "starting_structure": "a guess, made by putting other elements into another crystal's structure, and relaxing or resizing it with learned potentials"}, "values": {"sites": {"Zr1": {"Vzz_1e21_V_per_m2": -1.05, "asymmetry": 0.28, "isotope": "91Zr", "quadrupole_coupling_size_MHz": 4.47, "highest_NQR_line_MHz": 1.32}, "Zr2": {"Vzz_1e21_V_per_m2": -3.49, "asymmetry": 0.32, "isotope": "91Zr", "quadrupole_coupling_size_MHz": 14.8, "highest_NQR_line_MHz": 4.37}, "Zr3": {"Vzz_1e21_V_per_m2": 1.29, "asymmetry": 0.07, "isotope": "91Zr", "quadrupole_coupling_size_MHz": 5.51, "highest_NQR_line_MHz": 1.65}, "Zr4": {"Vzz_1e21_V_per_m2": 1.18, "asymmetry": 0.03, "isotope": "91Zr", "quadrupole_coupling_size_MHz": 5.03, "highest_NQR_line_MHz": 1.51}, "Ga": {"Vzz_1e21_V_per_m2": -4.37, "asymmetry": 0.29, "Vzz_axis": "at 82° to its shortest bond (to Ge)", "isotope": "69Ga", "quadrupole_coupling_size_MHz": 18.1, "highest_NQR_line_MHz": 9.15}, "Ge1": {"Vzz_1e21_V_per_m2": -7.14, "asymmetry": 0.73, "isotope": "73Ge", "quadrupole_coupling_size_MHz": 33.9, "highest_NQR_line_MHz": 5.39}, "Ge2": {"Vzz_1e21_V_per_m2": -4.36, "asymmetry": 0.23, "isotope": "73Ge", "quadrupole_coupling_size_MHz": 20.7, "highest_NQR_line_MHz": 3.43}, "Ge3": {"Vzz_1e21_V_per_m2": -7.33, "asymmetry": 0.6, "isotope": "73Ge", "quadrupole_coupling_size_MHz": 34.7, "highest_NQR_line_MHz": 5.62}}}, "ground_state": {"method": "r²SCAN", "program": "dft", "energy_above_hull_meV_per_atom": 0, "magnetic_order": "none"}, "notes_on_the_results": {"notes": ["By Löwdin's projections, Ga's p orbital along the axis of Vzz holds 0.93 electrons, and the two across it 0.79 each on average. These counts move charge from anions to cations, so they compare only between sites with like neighbours, and to about 0.03 electron. In our tests an imbalance of under 0.2 electron followed the gradient poorly.", "At Zr1, Zr2, Zr3, Zr4, Ge1, Ge2 and Ge3, a coarser mesh of k-points may change the gradient by up to a quarter, or by 0.04 × 10²¹ V/m² where it is small."]}, "run_times": {"this_property": ["r²SCAN single point with electric field gradients, 2 runs (8 atoms): 28 s (1,200 k-points) and 54 s (2,640 k-points) on 16 vCPUs (AMD EPYC).", "r²SCAN single point (8 atoms, 600 k-points): 26 s on 16 vCPUs (AMD EPYC).", "Together these used 29 vCPU-minutes."]}}